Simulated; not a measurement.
{"formula": "Zn4B2S6O25", "space_group": "P-3", "property": "refractive index and optical absorption", "method": {"name": "r²SCAN by independent particles, moved to HSE06's gap, without excitons, local fields, phonons or spin–orbit coupling", "program": "dft", "known_error": "In our tests on 54 crystals with direct gaps over 1.2 eV, it missed the refractive index measured below the gap by 3% on average, while Abbe numbers were about a quarter too high, and absorption near the edge was often only half the measured."}, "notes": ["The onsets share the error of HSE06's gap. In our tests on 19 crystals other than halides to which it gave over 6 eV, HSE06 missed the measured gap, mostly an edge of absorption, by 0.65 eV on average, and was usually too narrow.", "The remaining notes are on the crystal's structure and ground state.", "The gap in r²SCAN is typically 20 to 30% too narrow, by our tests."], "structure": {"cell": {"a": 8.004, "c": 7.501}, "sites": [["Zn", "2d", "1/3", "2/3", 0.0418], ["Zn", "2d", "1/3", "2/3", 0.4501], ["B", "2c", 0, 0, 0.1797], ["S", "6g", 0.0402, 0.3514, 0.7479], ["O", "1a", 0, 0, 0], ["O", "6g", 0.0596, 0.8664, 0.2613], ["O", "6g", 0.1187, 0.6035, 0.2466], ["O", "6g", 0.1571, 0.4187, 0.9096], ["O", "6g", 0.1524, 0.4268, 0.5854]], "relaxed_in": "r²SCAN", "starting_structure": "a calculated one from the Open Quantum Materials Database"}, "values": {"refractive_index_at_long_wavelengths": 1.64, "electronic_permittivity": 2.7, "refractive_index_at_589_nm": 1.66, "refractive_index_at_589_nm_by_polarisation": {"across c": 1.65, "along c": 1.67}, "birefringence_at_long_wavelengths": 0.019, "birefringence_at_589_nm": 0.019, "abbe_number": 82, "onset_of_direct_absorption_at_1_per_μm_eV": 8.05, "onset_above_band_gap_eV": 1.07, "onset_of_direct_absorption_at_10_per_μm_eV": 8.56, "direct_absorption_at_589_nm_per_μm": 0, "efficiency_of_an_ideal_solar_cell_0.5_μm_thick_by_direct_absorption_percent": 0.0}, "ground_state": {"method": "r²SCAN", "program": "dft", "energy_above_hull_meV_per_atom": 0, "magnetic_order": "none"}, "notes_on_the_results": {"notes": ["Every transition is moved up by 1.37 eV, which makes the least direct gap 6.98 eV, as in HSE06. That is also its band gap.", "The transition across r²SCAN's least direct gap, at Γ, is weak: its Kane energy 2|p|²/m is 0.02 eV, as a mean over polarisations (0.03 across c and 0.00 along c). That is summed over the 2 transitions within about 0.03 eV of the lowest. The first transition at that point whose mean Kane energy is 1 eV or more lies 1.95 eV higher.", "Direct absorption that is under 1 per μm, but can still matter in a thick piece, begins at the least direct gap of 6.98 eV.", "Some polarisation reaches 1 per μm at 8.00 eV, and at 8.13 eV all of them do, a spread of 0.13 eV. By axis, it is first reached at 8.13 eV across c and 8.00 eV along c.", "Up to 14 eV, the mean ε₂, smoothed, has peaks of 1.8 at 9.3 eV and 4.1 at 11.8 eV."]}, "run_times": {"this_property": ["HSE06 single point with band energies (37 atoms, 18 k-points, bands at 2 k-points): 40 s on 16 vCPUs (AMD EPYC).", "r²SCAN single point with independent-particle optics, 2 runs (37 atoms, 4×4×4 k-mesh): 19 s (1 k-point for the optics, 69 empty bands) and 7.7 min (103 empty bands) on 16 vCPUs (AMD EPYC).", "Together these used 2.3 vCPU-hours."]}}